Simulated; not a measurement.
{"material": "amorphous SiO₂/largely crystalline HfO₂ with an oxide layer of 75% Mg and 25% W", "family": "dipole layers between amorphous silica and largely crystalline hafnia", "design": {"dopant": "Mg", "codopant": "W", "share": 25}, "added_cations_1e14_per_cm2": {"Mg": 5.44, "W": 1.81}, "method": "Learned potentials made this structure. NEP89 quenched the two films, and PET-MAD relaxed them, and then, with every mass set to 25 u, melted the middle of the stack at 5000 K, held it at 3200 K for 4.5 ps, cooled it to 1400 K in 9 ps and then to 100 K, and relaxed it. r²SCAN at 500 eV (PAW, Γ point, dipole correction) then relaxed it for up to 12 steps, towards 0.12 eV/Å. Atoms tagged 0 stayed where the potentials put them, and those tagged 2 moved as one body. The undoped stacks' and crystalline oxides' values were calculated beforehand in the DFT code, with the same PAW files. A threshold shift is the vacuum step of a blank, which is the same stack with a layer of HfO₂, less this stack's.", "check_against_measurements": "This method missed its check: for six elements, differences between mean shifts were 0.32 V off, where 0.25 was allowed and predicting no change gives 0.44. That supports a large change's direction, and not its size. The other quantities are unchecked. No measured shift was compared for W.", "limits": "There is no silicon channel, gate metal or fixed charge, and the layer was put at the interface by hand. The potentials have no explicit long-range electrostatics. PET-MAD's energies favour large dipoles more than r²SCAN's do, so it probably exaggerates differences between layers. The slab's free faces can set its gap. The melt's height is fixed by an assumed volume for each oxide, which the added thickness mostly repeats.", "note": "This is one small glass. Its step scatters from glass to glass by 0.6 to 1.2 V, depending on the layer, so only the mean of many is a prediction. A state's shares are as the DFT code divides it among the atoms, and another division would give other shares.", "zero_of_the_shifts": "The blank only adds HfO₂ to HfO₂, which should shift nothing, yet its vacuum step lies 0.26 ± 0.05 V from that of the stack with no layer, for an unknown cause. So the zero of these shifts is unsure by about that much, and those from the blank were mostly more negative than the measured ones. This layer's mean shift is negative from the blank and positive from the stack with no layer, so the calculation doesn't show which way it moves a threshold.", "threshold_shift_of_all_cells_V": {"mean": -0.252, "standard_error": 0.067, "cells": 127, "mean_from_the_stack_with_no_layer": 0.016}, "r2SCAN": {"vacuum_step_hafnia_less_silica_eV": -1.007, "slab_gap_eV": 3.5, "highest_filled_state_shares": {"O": 0.94, "Si": 0.04, "Hf": 0.0, "Mg": 0.01, "W": 0.0}, "lowest_empty_state_shares": {"O": 0.38, "Si": 0.0, "Hf": 0.04, "Mg": 0.02, "W": 0.57}, "threshold_shift_V": -0.855, "largest_force_left_eV_per_angstrom": 0.065, "dopants": {"Mg": {"effective_coordination_number": 3.75, "oxygen_bond_angstrom": 1.965, "share_of_its_oxygens_on_Si": 0.5, "share_of_its_oxygens_on_Hf": 0.65}, "W": {"effective_coordination_number": 4.43, "oxygen_bond_angstrom": 1.836, "share_of_its_oxygens_on_Si": 0.1, "share_of_its_oxygens_on_Hf": 0.7}}, "Si_O_Si_bridges": 42, "oxygens_on_one_Si": 12, "O_O_bonds": 0}, "structure_from_the_learned_potentials": {"cell_angstrom": [10.5, 10.5, 29.0], "elements": "O O O O Si O Si O O O O O Si O O Si Si Si O Si Si O O O Si O Si O O Si O O O Si O O O O O Si Si O O Si O O O O O Si Si O O O O O O Si Si O Si O O O Si Si O O Si O O Si O Hf Hf O O O O O O O O O O O O Hf O O Hf Hf O O O Hf Hf O O Hf O Hf Hf O Hf Hf Hf Hf O O Hf O Hf O O O O O O O O O O Hf O O O O Hf Hf Hf Hf O O O O Hf O Hf O O Hf O O O Mg O W Mg O O Mg O O Mg O O O O Mg W Mg O O", "tags": "01001111001000010100011011110001001000001110110010001011111100011010110121211222221112211222122211121112112111222212111121112122211212222221211111111111111111111111", "positions_angstrom": [[7.958, 3.794, 7.749], [6.103, 8.577, 10.167], [5.118, 6.359, 5.449], [9.864, 5.05, 6.198], [2.882, 9.74, 9.634], [0.7, 2.812, 9.82], [1.81, 7.508, 11.243], [8.489, 0.916, 12.782], [9.252, 0.925, 7.9], [0.346, 1.408, 5.767], [2.802, 6.349, 10.586], [6.62, 9.999, 7.763], [1.799, 3.466, 8.711], [5.679, 4.941, 7.538], [5.818, 0.955, 5.59], [7.85, 6.561, 11.879], [1.825, 1.175, 6.445], [5.947, 8.83, 11.809], [1.164, 7.209, 6.656], [4.845, 2.131, 6.14], [5.746, 4.946, 5.905], [6.375, 3.76, 9.79], [6.175, 10.433, 12.024], [1.703, 10.051, 6.45], [3.113, 4.815, 11.032], [3.103, 0.527, 15.78], [9.177, 4.814, 13.715], [6.897, 5.22, 11.972], [5.318, 7.782, 7.778], [0.31, 5.913, 7.23], [3.46, 8.271, 6.104], [4.56, 4.382, 11.641], [8.858, 8.914, 8.929], [5.643, 9.071, 8.712], [2.575, 8.926, 10.984], [2.117, 8.838, 8.529], [7.311, 4.863, 5.44], [4.976, 3.59, 5.388], [1.847, 2.175, 7.733], [2.095, 8.552, 6.93], [9.516, 7.513, 9.532], [0.794, 1.595, 12.008], [7.818, 0.781, 10.175], [9.296, 1.217, 6.271], [9.488, 3.577, 12.75], [3.027, 3.898, 9.652], [4.357, 10.012, 9.03], [9.771, 6.56, 8.255], [8.396, 6.706, 10.373], [6.4, 3.652, 8.222], [5.002, 7.804, 6.178], [8.697, 2.614, 5.694], [7.211, 7.94, 12.367], [8.28, 0.032, 5.721], [10.336, 0.15, 10.055], [6.547, 2.546, 12.014], [0.362, 7.58, 10.452], [8.945, 0.042, 9.232], [7.295, 1.054, 11.74], [10.253, 5.312, 17.647], [6.719, 10.214, 6.125], [3.318, 1.574, 5.867], [5.481, 2.404, 7.65], [1.996, 4.489, 12.154], [0.921, 1.239, 10.463], [8.514, 4.124, 6.252], [2.35, 0.742, 9.93], [6.064, 8.851, 5.501], [6.097, 3.96, 11.338], [4.668, 8.358, 12.567], [1.253, 4.799, 7.962], [3.367, 9.691, 16.662], [6.316, 2.513, 21.788], [8.816, 9.497, 19.374], [7.781, 2.511, 23.18], [7.793, 7.569, 19.142], [10.393, 5.04, 14.778], [1.063, 6.014, 21.791], [1.063, 9.518, 21.788], [1.066, 2.517, 21.797], [9.039, 9.527, 21.59], [3.827, 7.767, 23.547], [4.985, 0.673, 19.953], [2.418, 0.833, 19.786], [9.593, 2.404, 15.397], [6.633, 4.259, 23.61], [3.79, 9.528, 21.591], [10.136, 1.397, 13.79], [5.038, 4.221, 19.93], [3.825, 4.265, 23.557], [5.203, 7.762, 22.081], [7.785, 6.01, 23.179], [7.799, 5.721, 17.459], [1.388, 7.766, 23.6], [9.041, 2.514, 21.598], [5.197, 0.764, 22.08], [6.287, 4.272, 18.178], [7.262, 9.4, 17.759], [0.102, 10.266, 14.638], [10.447, 0.767, 22.082], [5.874, 7.469, 16.103], [3.656, 9.699, 19.507], [0.947, 0.784, 18.367], [6.638, 7.762, 23.606], [4.148, 6.28, 16.336], [3.789, 2.432, 19.447], [7.786, 9.515, 23.177], [1.391, 4.23, 18.04], [10.251, 0.781, 19.963], [10.021, 9.907, 17.801], [2.535, 6.014, 23.177], [6.312, 9.513, 21.791], [2.534, 2.515, 23.185], [9.073, 4.266, 23.554], [10.454, 2.603, 17.988], [1.381, 0.764, 23.609], [4.638, 9.94, 17.664], [5.253, 2.461, 18.066], [4.305, 7.851, 19.936], [10.35, 4.282, 19.97], [9.072, 0.763, 23.555], [2.219, 9.609, 17.867], [5.382, 4.676, 16.298], [9.151, 5.948, 19.39], [6.63, 0.764, 23.606], [2.279, 4.095, 16.146], [3.823, 0.767, 23.553], [1.385, 4.268, 23.612], [10.45, 7.766, 22.078], [8.88, 2.6, 19.443], [9.148, 4.017, 16.354], [10.449, 4.263, 22.086], [10.126, 7.75, 19.939], [9.04, 6.016, 21.594], [9.077, 7.768, 23.547], [3.793, 6.011, 21.594], [2.534, 9.518, 23.175], [3.79, 2.519, 21.599], [5.197, 4.26, 22.085], [2.59, 4.126, 19.599], [6.314, 6.01, 21.795], [3.842, 5.918, 19.516], [7.776, 4.341, 19.69], [3.384, 8.365, 15.774], [9.049, 6.208, 12.9], [6.208, 0.654, 18.263], [5.363, 6.178, 18.285], [7.265, 7.587, 17.218], [9.892, 9.247, 15.983], [8.64, 7.814, 16.142], [4.366, 2.766, 14.71], [5.982, 3.924, 14.662], [1.697, 7.281, 12.829], [7.817, 0.859, 19.396], [1.681, 5.513, 13.884], [7.852, 3.025, 17.544], [2.696, 6.041, 17.847], [7.885, 4.483, 14.713], [1.646, 2.28, 14.36], [0.475, 3.516, 11.654], [2.874, 2.413, 15.578], [3.355, 7.887, 13.793], [3.453, 6.029, 14.549], [2.47, 2.2, 17.649]]}, "structure_after_r2SCAN": {"cell_angstrom": [10.5, 10.5, 29.0], "elements": "O O O O Si O Si O O O O O Si O O Si Si Si O Si Si O O O Si O Si O O Si O O O Si O O O O O Si Si O O Si O O O O O Si Si O O O O O O Si Si O Si O O O Si Si O O Si O O Si O Hf Hf O O O O O O O O O O O O Hf O O Hf Hf O O O Hf Hf O O Hf O Hf Hf O Hf Hf Hf Hf O O Hf O Hf O O O O O O O O O O Hf O O O O Hf Hf Hf Hf O O O O Hf O Hf O O Hf O O O Mg O W Mg O O Mg O O Mg O O O O Mg W Mg O O", "tags": "01001111001000010100011011110001001000001110110010001011111100011010110121211222221112211222122211121112112111222212111121112122211212222221211111111111111111111111", "positions_angstrom": [[7.958, 3.794, 7.749], [6.153, 8.609, 10.157], [5.118, 6.359, 5.449], [9.864, 5.05, 6.198], [2.882, 9.738, 9.637], [0.711, 2.815, 9.82], [1.832, 7.492, 11.253], [8.592, 0.949, 12.805], [9.252, 0.925, 7.9], [0.346, 1.408, 5.767], [2.822, 6.342, 10.567], [6.62, 9.999, 7.763], [1.799, 3.466, 8.711], [5.679, 4.941, 7.538], [5.818, 0.955, 5.59], [7.892, 6.538, 11.884], [1.825, 1.175, 6.445], [6.001, 8.834, 11.799], [1.164, 7.209, 6.656], [4.845, 2.131, 6.14], [5.746, 4.946, 5.905], [6.421, 3.739, 9.788], [6.284, 10.415, 12.072], [1.703, 10.051, 6.45], [3.171, 4.815, 11.014], [3.392, 0.587, 15.782], [9.32, 4.859, 13.717], [6.96, 5.183, 12.0], [5.318, 7.782, 7.778], [0.31, 5.913, 7.23], [3.46, 8.271, 6.104], [4.624, 4.385, 11.594], [8.858, 8.914, 8.929], [5.643, 9.071, 8.712], [2.548, 8.933, 10.982], [2.117, 8.838, 8.529], [7.311, 4.863, 5.44], [4.976, 3.59, 5.388], [1.847, 2.175, 7.733], [2.095, 8.552, 6.93], [9.525, 7.509, 9.539], [0.864, 1.603, 12.001], [7.878, 0.78, 10.199], [9.296, 1.217, 6.271], [9.587, 3.605, 12.766], [3.038, 3.895, 9.64], [4.357, 10.012, 9.03], [9.771, 6.56, 8.255], [8.399, 6.695, 10.367], [6.4, 3.652, 8.222], [5.002, 7.804, 6.178], [8.697, 2.614, 5.694], [7.224, 7.9, 12.377], [8.28, 0.032, 5.721], [10.382, 0.146, 10.038], [6.619, 2.53, 12.012], [0.369, 7.542, 10.474], [8.976, 0.04, 9.237], [7.387, 1.048, 11.772], [10.514, 5.356, 17.647], [6.719, 10.214, 6.125], [3.318, 1.574, 5.867], [5.481, 2.404, 7.65], [2.097, 4.47, 12.168], [0.953, 1.241, 10.459], [8.514, 4.124, 6.252], [2.377, 0.75, 9.916], [6.064, 8.851, 5.501], [6.155, 3.936, 11.336], [4.68, 8.387, 12.492], [1.253, 4.799, 7.962], [3.651, 9.758, 16.668], [6.586, 2.572, 21.796], [9.107, 9.551, 19.379], [8.051, 2.569, 23.189], [8.087, 7.631, 19.146], [10.562, 5.094, 14.743], [1.333, 6.072, 21.799], [1.334, 9.576, 21.796], [1.336, 2.575, 21.806], [9.309, 9.585, 21.598], [4.097, 7.826, 23.555], [5.267, 0.723, 19.957], [2.7, 0.903, 19.787], [9.774, 2.438, 15.407], [6.903, 4.317, 23.618], [4.06, 9.586, 21.6], [10.268, 1.41, 13.804], [5.304, 4.29, 19.937], [4.096, 4.324, 23.566], [5.473, 7.82, 22.089], [8.056, 6.069, 23.188], [8.055, 5.781, 17.475], [1.658, 7.825, 23.608], [9.312, 2.573, 21.607], [5.467, 0.822, 22.088], [6.547, 4.339, 18.193], [7.56, 9.452, 17.759], [0.26, 10.266, 14.597], [10.717, 0.825, 22.091], [6.149, 7.538, 16.105], [3.936, 9.763, 19.515], [1.23, 0.849, 18.381], [6.909, 7.82, 23.614], [4.41, 6.372, 16.325], [4.062, 2.5, 19.452], [8.056, 9.574, 23.185], [1.662, 4.286, 18.028], [10.539, 0.832, 19.97], [10.317, 9.963, 17.814], [2.806, 6.072, 23.185], [6.583, 9.571, 21.799], [2.804, 2.573, 23.193], [9.343, 4.324, 23.562], [10.729, 2.647, 17.991], [1.652, 0.822, 23.617], [4.928, 9.984, 17.665], [5.537, 2.52, 18.087], [4.57, 7.911, 19.939], [10.622, 4.336, 19.975], [9.343, 0.821, 23.563], [2.506, 9.674, 17.87], [5.608, 4.736, 16.316], [9.422, 5.998, 19.402], [6.9, 0.822, 23.614], [2.418, 4.126, 16.076], [4.094, 0.825, 23.562], [1.655, 4.326, 23.62], [10.721, 7.825, 22.086], [9.154, 2.655, 19.447], [9.386, 4.078, 16.358], [10.72, 4.322, 22.094], [10.424, 7.8, 19.948], [9.31, 6.075, 21.602], [9.348, 7.826, 23.555], [4.063, 6.07, 21.602], [2.804, 9.577, 23.183], [4.06, 2.577, 21.607], [5.468, 4.318, 22.093], [2.859, 4.182, 19.586], [6.584, 6.068, 21.803], [4.109, 5.985, 19.514], [8.046, 4.4, 19.708], [3.635, 8.43, 15.776], [9.122, 6.225, 12.876], [6.487, 0.703, 18.271], [5.628, 6.248, 18.297], [7.546, 7.645, 17.218], [10.158, 9.279, 16.019], [8.918, 7.835, 16.131], [4.541, 2.865, 14.658], [6.165, 4.01, 14.656], [1.79, 7.25, 12.843], [8.102, 0.908, 19.403], [1.878, 5.488, 13.921], [8.12, 3.094, 17.573], [2.975, 6.074, 17.82], [8.065, 4.535, 14.754], [1.826, 2.229, 14.352], [0.557, 3.529, 11.662], [3.072, 2.456, 15.545], [3.445, 7.918, 13.792], [3.653, 6.079, 14.568], [2.753, 2.286, 17.631]]}, "run_times": ["melt and quench of 2 cells with the learned potential PET-MAD, 64 runs (164 atoms): 1,999 to 5,488 s each on 4 vCPUs (AMD EPYC, Intel Xeon).", "r²SCAN relaxation, 128 runs (164 atoms): 104 to 896 s each on 16 vCPUs (AMD EPYC, Intel Xeon).", "HSE06 single point, 4 runs (164 atoms): 408 to 715 s each on 16 vCPUs (AMD EPYC, Intel Xeon)."]}